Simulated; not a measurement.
{"formula": "Nb2VCo9", "space_group": "P4/mmm", "property": "optical response and colour of a metal", "method": {"name": "r²SCAN", "program": "dft", "known_error": "In our tests on 21 metals, its reflectance near 633 nm missed the measured one by 4 percentage points in the median, but by 19 to 28 in copper, TiN and AuAl₂, and in an earlier test by 38 in VN."}, "notes": ["The spectrum is that of independent particles, without local fields or spin–orbit coupling. The free electrons' damping isn't calculated, but taken as 0.1 eV. The transitions between bands are smeared by 0.1 eV, and their lifetimes, which would smooth peaks and dips, are left out.", "A reflectance is a flat surface's at normal incidence, and the colour is that of its mirror reflection in daylight. They and ε are means over polarisations. The film is free-standing and has that mean ε, and the sunlight is AM1.5G. The sphere is far smaller than the wavelength, and a value for a range is a mean over photon energy.", "These are the figures of the magnetic order that is given, and can change much with that order. The plasma energy and colour can be far off if the moments are false.", "The lowest plasmon is taken as the first energy at which ε₁ rises through zero with an ε₂ under 2, or under 5 if that zero is sharp. The strongest peak of energy loss can lie far higher. Over 8 eV ε₁ often grazes zero, so the plasmon can be many eV wide, and another zero could have counted. Its energy hasn't been tested against measurement.", "The remaining notes are on the crystal's structure and ground state.", "r²SCAN puts the magnetic metals Cr, Fe and Co too low in energy beside many of their compounds, so one that has been made can seem unstable, most of all where that element is among its competing phases.", "r²SCAN can give a metal moments that are too large, or that the real one lacks, and can choose the wrong order."], "structure": {"cell": {"a": 3.6, "c": 10.694}, "sites": [["Nb", "2g", 0, 0, 0.3319], ["V", "1a", 0, 0, 0], ["Co", "1c", 0.5, 0.5, 0], ["Co", "2e", 0, 0.5, 0.5], ["Co", "2h", 0.5, 0.5, 0.3287], ["Co", "4i", 0, 0.5, 0.1567]], "relaxed_in": "r²SCAN", "starting_structure": "a calculated one from the Alexandria database"}, "values": {"unscreened_plasma_energy_of_free_electrons_eV": 3.78, "least_unscreened_plasma_energy_over_polarisations_eV": 3.1, "polarisation_of_plasmon_and_onset": "across c", "lowest_plasmon_eV": 15.89, "interband_onset_eV": null, "reflectance_percent": {"450 nm": 67, "550 nm": 65, "633 nm": 66, "650 nm": 66}, "permittivity_at_633_nm": {"ε1": 4.8, "ε2": 52}, "interband_ε2": {"0.5 eV": 30, "0.75 eV": 27, "1 eV": 28, "1.25 eV": 40, "1.5 eV": 51, "2 eV": 50, "3 eV": 30, "5 eV": 7.6}, "colour_CIELAB": {"L*": 85, "a*": 2, "b*": -2, "C*": 2}, "sunlight_absorbed_by_an_opaque_piece_percent": 36, "daylight_through_a_10_nm_film_percent": 8, "width_of_hyperbolic_range_eV": 0.0, "absorption_of_a_small_sphere_in_water_um2_per_um3": {"400 to 700 nm": 6.6, "700 to 1350 nm": 2.0}, "mean_interband_ε2_from_800_to_2500_nm": 35}, "ground_state": {"method": "r²SCAN", "program": "dft", "energy_above_hull_meV_per_atom": 52, "magnetic_order": "ferrimagnetic"}, "notes_on_the_results": {"notes": ["The free electrons' plasma energy is 3.78 eV (4.1 across c and 3.1 along c). The plasmon is given for light polarised across c, where the crystal conducts best. That polarisation's ε₁ first rises through zero at 0.60 eV, but with an ε₂ of 35 that is too damped to count as a plasmon. The lowest zero that is sharp, or has little loss, is the plasmon at 15.89 eV.", "Up to 8 eV, the mean ε₂ of the transitions between bands has a local peak of 54 at 1.8 eV. For light polarised across c, the ε₂ of the transitions between bands is already over 1 at 0.3 eV, the lowest energy that is looked at, so no onset is given. A clear window, in which it stays under 1 just above the plasmon, is looked for only where the plasmon lies under 5 eV.", "The absorption of a small sphere of it in water has no strong, clear peak between 0.5 and 5 eV, but rises to 53 μm² per μm³ by 5 eV. The sphere's plasmon needs ε₁ near −3.5 and a small ε₂.", "From 2.18 eV to 2.34 eV, ε₁ is negative for one polarisation and positive for another, and that is the widest of several such stretches. But to count as hyperbolic it has to be larger in size than ε₂ in both, and no such range is 0.05 eV wide. Within that stretch it comes nearest at 2.26 eV, where ε is −1.2 + 42i across c and 1.1 + 41i along c."]}, "run_times": {"this_property": ["r²SCAN single point with independent-particle optics (12 atoms, 600 k-points, 300-point k-mesh for the optics, 205 bands, k·p interpolation between the k-points, spin-polarised): 99 s on 16 vCPUs (AMD EPYC)."]}}